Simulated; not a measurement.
{"material": "amorphous In₆₅Sn₂₅Si₁₀ oxide", "family": "amorphous oxide semiconductors", "design": {"base": "In", "second": "Si", "second_percent": 10, "third": "Sn", "third_percent": 25, "fourth": null, "fourth_percent": 0}, "nominal_atomic_percent": {"In": 24.3, "O": 62.62, "Si": 3.74, "Sn": 9.35}, "method": "One cell of this glass, which learned potentials quenched from the melt and DFT then relaxed. One cell's values scatter about the glass's. Springs kept the hot anions from pairing. So fast a quench leaves more disorder than a real glass has, and the composition may really crystallise or unmix. VASP then calculated the cells in r²SCAN+rVV10 at one k-point, without spin. A cell counts as relaxed if no force is over 0.15 eV/Å. A learned potential proposes how the ions follow a strain or a field, and directions in which it slides are pinned. That can leave one cell's modulus a fifth too high. The moduli are Voigt's averages, an upper bound. Neighbours are counted within 1.32 times the cation's usual distance to its three nearest anions, and their means are over the cations. The mean bond length averages each kind of bond's median. The formation energy is from the elements' crystals and molecules, whose runs had their own cutoff and k-meshes, with no correction. The electrons' responses are plain r²SCAN's. ε∞ is from our DFT code, by perturbation theory on a 3×3×3 mesh, with the cells as VASP had relaxed them. The ions' part of κ is VASP's, with Born charges from a finite field at one k-point. The spectrum is VASP's, of independent electrons on a 3×3×3 mesh, with the empty bands raised by HSE06's shift. Tauc's line is fitted where α is 30,000 to 200,000 per cm, and no gap is given where it ends well below the cells' lowest transitions. The index is at 633 nm, from our DFT code's ε∞, with that spectrum's dispersion.", "check_against_measurements": {"summary": "Against measurements on dense films and bulk glasses of oxides and oxynitrides, this method's mean error, and its root-mean-square error in a change, were: density 1% low and 5% (45 cases); Young's modulus 18% low and 21% (29 cases); index 1% high and 3% (34 cases); dielectric constant κ 3% low and 37% (76 cases); Tauc gap 13% low and 23% (31 cases, and 1 with no value). Over amorphous materials of all sorts, they were 1% high and 2% for 50 bond lengths, and 1% high and 13% for 53 coordination numbers. No formation energy or thermal conductivity was compared. Those cases had ε∞ from VASP's finite field at one k-point, so the index and κ with our DFT code's ε∞ haven't been compared with measurements.", "properties": {"density": {"bar": "met", "least_change_taken_as_resolved": "12%"}, "Young's modulus": {"bar": "missed, with an error in a change of 21% (23% among films), against a bar of 11% and 64% for predicting no change", "least_change_taken_as_resolved": "26%"}, "refractive index": {"bar": "missed, with an error in a change of 4.1% among films, against a bar of 3.5% and 19% for predicting no change", "least_change_taken_as_resolved": "7%"}, "dielectric constant κ": {"bar": "missed, with an error in a change of 37% (45% among films), against a bar of 15% and 90% for predicting no change", "least_change_taken_as_resolved": "57%"}, "mean bond length": {"bar": "missed, with an error in a change of 2.7% among films, against a bar of 2% and 22% for predicting no change", "least_change_taken_as_resolved": "4%"}, "mean coordination number": {"bar": "missed, with an error in a change of 13% (15% among films), against a bar of 10% and 69% for predicting no change", "least_change_taken_as_resolved": "17%"}}}, "atoms_in_the_cell": {"In": 24, "O": 62, "Si": 4, "Sn": 9}, "density_g_per_cm3": 6.241, "youngs_modulus_gpa": 97.16, "mean_coordination": 5.351, "mean_bond_length_angstrom": 2.084, "formation_energy_ev_per_atom": -1.896, "static_dielectric_constant": 14.9, "refractive_index": 2.102, "tauc_gap_ev": 2.103, "bulk_modulus_gpa": 76.544, "shear_modulus_gpa": 37.704, "electronic_dielectric_constant": 4.163, "hse06_gap_between_levels_at_gamma_ev": 1.965, "failures": [], "structure_from_the_learned_potential": {"cubic_cell_side_angstrom": 10.981, "positions_angstrom": {"In": [[8.105, 9.93, 6.831], [8.038, 5.983, 8.898], [9.777, 8.484, 10.362], [9.157, 3.56, 0.537], [10.301, 0.735, 4.016], [7.572, 6.836, 1.705], [3.72, 6.796, 2.056], [0.028, 8.528, 6.182], [0.898, 3.52, 2.828], [8.29, 3.173, 7.603], [8.763, 0.502, 10.184], [5.926, 4.743, 0.222], [7.673, 6.548, 5.211], [2.13, 6.448, 5.038], [2.633, 9.258, 8.723], [1.765, 9.413, 3.443], [5.096, 3.286, 8.487], [2.868, 1.898, 5.329], [4.45, 2.358, 2.677], [0.701, 6.348, 8.913], [0.003, 0.632, 7.216], [9.049, 8.95, 3.358], [10.958, 3.075, 9.08], [4.883, 4.998, 5.346]], "O": [[1.462, 7.331, 2.958], [4.99, 0.942, 1.135], [3.413, 8.953, 2.098], [8.49, 5.232, 6.915], [7.18, 10.224, 0.209], [6.623, 2.26, 2.928], [2.762, 3.056, 3.644], [3.99, 8.225, 7.354], [7.412, 7.778, 3.49], [9.176, 5.27, 4.292], [5.56, 6.604, 1.091], [9.65, 7.615, 1.773], [6.567, 5.033, 4.127], [0.976, 1.073, 5.41], [9.348, 1.539, 8.472], [6.11, 7.031, 8.897], [0.976, 0.239, 2.522], [4.418, 3.776, 1.18], [5.976, 10.227, 2.892], [5.573, 4.89, 7.323], [4.223, 4.927, 9.738], [6.446, 2.022, 7.405], [1.855, 2.511, 1.048], [6.23, 9.447, 7.412], [2.277, 5.535, 1.146], [1.432, 4.456, 9.498], [1.968, 8.516, 5.331], [9.457, 4.443, 9.616], [6.316, 0.451, 5.258], [9.774, 7.204, 8.684], [8.346, 9.696, 8.936], [0.596, 9.649, 7.847], [5.879, 7.144, 6.009], [8.907, 8.268, 5.782], [5.029, 2.783, 5.18], [2.589, 7.195, 9.089], [0.433, 6.45, 6.65], [7.832, 1.888, 0.449], [3.82, 6.044, 3.921], [7.889, 7.492, 10.67], [9.822, 2.675, 3.22], [8.727, 10.919, 2.76], [10.39, 10.378, 10.917], [10.483, 2.028, 10.91], [4.802, 9.34, 5.102], [0.547, 7.437, 10.765], [10.768, 9.568, 4.255], [9.361, 0.25, 5.96], [7.771, 2.747, 5.418], [3.409, 0.036, 8.07], [3.263, 2.494, 7.265], [0.893, 4.763, 4.55], [1.263, 1.433, 8.757], [10.68, 4.686, 1.539], [3.932, 0.548, 3.979], [10.456, 3.295, 6.983], [4.665, 9.211, 10.159], [7.732, 4.676, 1.604], [6.91, 4.041, 9.513], [3.2, 5.549, 6.599], [2.355, 10.58, 10.778], [3.632, 2.269, 9.731]], "Si": [[2.883, 1.475, 8.49], [5.254, 8.558, 6.434], [6.343, 2.008, 5.748], [5.26, 10.621, 4.268]], "Sn": [[2.804, 3.953, 10.914], [0.422, 6.52, 1.508], [7.97, 3.709, 3.578], [6.583, 8.851, 9.703], [10.374, 4.914, 5.857], [4.246, 6.324, 8.171], [0.869, 0.699, 0.584], [7.039, 0.582, 1.792], [4.089, 10.234, 0.758]]}}, "structure_relaxed_by_dft": {"cubic_cell_side_angstrom": 10.946, "positions_angstrom": {"In": [[8.02, 9.957, 6.766], [8.046, 5.979, 8.847], [9.776, 8.503, 10.227], [9.151, 3.575, 0.547], [10.258, 0.74, 4.009], [7.566, 6.84, 1.682], [3.735, 6.78, 2.044], [10.94, 8.487, 6.213], [0.913, 3.502, 2.819], [8.244, 3.155, 7.548], [8.716, 0.524, 10.148], [5.941, 4.737, 0.188], [7.637, 6.526, 5.187], [2.115, 6.448, 5.031], [2.612, 9.208, 8.714], [1.763, 9.406, 3.479], [5.097, 3.238, 8.45], [2.861, 1.87, 5.326], [4.435, 2.357, 2.657], [0.69, 6.288, 8.892], [10.938, 0.627, 7.206], [9.015, 8.915, 3.378], [10.921, 3.08, 9.05], [4.843, 4.948, 5.318]], "O": [[1.431, 7.328, 2.984], [4.967, 0.949, 1.13], [3.4, 8.925, 2.113], [8.472, 5.209, 6.877], [7.129, 10.209, 0.187], [6.595, 2.245, 2.935], [2.768, 3.045, 3.649], [3.949, 8.179, 7.338], [7.353, 7.759, 3.477], [9.147, 5.262, 4.261], [5.56, 6.607, 1.05], [9.621, 7.585, 1.809], [6.537, 5.001, 4.119], [0.965, 1.074, 5.405], [9.311, 1.563, 8.454], [6.093, 6.991, 8.875], [0.967, 0.25, 2.523], [4.436, 3.792, 1.183], [5.945, 10.17, 2.849], [5.571, 4.838, 7.282], [4.245, 4.885, 9.7], [6.428, 1.949, 7.372], [1.876, 2.495, 1.05], [6.173, 9.424, 7.407], [2.278, 5.532, 1.137], [1.473, 4.415, 9.45], [1.953, 8.513, 5.369], [9.525, 4.555, 9.64], [6.308, 0.405, 5.215], [9.765, 7.224, 8.568], [8.311, 9.701, 8.873], [0.568, 9.615, 7.877], [5.854, 7.105, 6.015], [8.84, 8.267, 5.77], [5.002, 2.732, 5.168], [2.58, 7.14, 9.086], [0.432, 6.412, 6.618], [7.806, 1.91, 0.461], [3.808, 6.041, 3.909], [7.903, 7.491, 10.609], [9.784, 2.673, 3.205], [8.683, 10.883, 2.764], [10.342, 10.365, 10.892], [10.457, 2.044, 10.881], [4.778, 9.278, 5.076], [0.525, 7.412, 10.718], [10.725, 9.554, 4.278], [9.303, 0.314, 5.947], [7.744, 2.729, 5.395], [3.383, 0.017, 8.025], [3.246, 2.488, 7.256], [0.908, 4.734, 4.532], [1.253, 1.419, 8.753], [10.661, 4.68, 1.554], [3.895, 0.515, 3.958], [10.43, 3.277, 6.957], [4.642, 9.17, 10.13], [7.702, 4.676, 1.595], [6.961, 4.001, 9.446], [3.174, 5.509, 6.584], [2.345, 10.535, 10.748], [3.64, 2.233, 9.716]], "Si": [[2.872, 1.457, 8.476], [5.213, 8.518, 6.424], [6.327, 1.963, 5.714], [5.226, 10.55, 4.229]], "Sn": [[2.818, 3.939, 10.888], [0.419, 6.522, 1.511], [7.945, 3.697, 3.552], [6.56, 8.823, 9.654], [10.348, 4.884, 5.819], [4.233, 6.279, 8.139], [0.865, 0.701, 0.582], [7.017, 0.586, 1.783], [4.078, 10.195, 0.765]]}}, "run_times": ["r²SCAN response to a field in our DFT code, 4 runs (99 atoms): 26 to 31 s each on one H100."]}